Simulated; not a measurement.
{"formula": "Ni5Si3", "space_group": "P6_3/mcm", "property": "optical response and colour of a metal", "method": {"name": "r²SCAN", "program": "dft", "known_error": "In our tests on 21 metals, its reflectance near 633 nm missed the measured one by 4 percentage points in the median, but by 19 to 28 in copper, TiN and AuAl₂, and in an earlier test by 38 in VN."}, "notes": ["The spectrum is that of independent particles, without local fields or spin–orbit coupling. The free electrons' damping isn't calculated, but taken as 0.1 eV. The transitions between bands are smeared by 0.1 eV, and their lifetimes, which would smooth peaks and dips, are left out.", "A reflectance is a flat surface's at normal incidence, and the colour is that of its mirror reflection in daylight. They and ε are means over polarisations. The film is free-standing and has that mean ε, and the sunlight is AM1.5G. The sphere is far smaller than the wavelength, and a value for a range is a mean over photon energy.", "The lowest plasmon is taken as the first energy at which ε₁ rises through zero with an ε₂ under 2, or under 5 if that zero is sharp. The strongest peak of energy loss can lie far higher. Over 8 eV ε₁ often grazes zero, so the plasmon can be many eV wide, and another zero could have counted. Its energy hasn't been tested against measurement."], "caution": "The crystal's structure or ground state is in some doubt; see the notes after the results.", "values": {"unscreened_plasma_energy_of_free_electrons_eV": 3.62, "least_unscreened_plasma_energy_over_polarisations_eV": 3.11, "polarisation_of_plasmon_and_onset": "along c", "lowest_plasmon_eV": 19.49, "interband_onset_eV": null, "reflectance_percent": {"450 nm": 46, "550 nm": 50, "633 nm": 52, "650 nm": 52}, "permittivity_at_633_nm": {"ε1": 0.83, "ε2": 19}, "interband_ε2": {"0.5 eV": 36, "0.75 eV": 21, "1 eV": 16, "1.25 eV": 24, "1.5 eV": 28, "2 eV": 18, "3 eV": 10, "5 eV": 8.6}, "colour_CIELAB": {"L*": 76, "a*": -1, "b*": 5, "C*": 5}, "sunlight_absorbed_by_an_opaque_piece_percent": 47, "daylight_through_a_10_nm_film_percent": 26, "width_of_hyperbolic_range_eV": 0.0, "absorption_of_a_small_sphere_in_water_um2_per_um3": {"400 to 700 nm": 17, "700 to 1350 nm": 5.1}, "mean_interband_ε2_from_800_to_2500_nm": 24}, "structure": {"cell": {"a": 6.635, "c": 4.665}, "sites": [["Ni", "4d", "1/3", "2/3", 0], ["Ni", "6g", 0.2613, 0, 0.25], ["Si", "6g", 0.612, 0, 0.25]], "relaxed_in": "r²SCAN", "starting_structure": "a calculated one, made by putting other elements into a structure from the Materials Project or the Crystallography Open Database and relaxing it with the learned potential PET-OMat"}, "ground_state": {"method": "r²SCAN", "program": "dft", "energy_above_hull_meV_per_atom": 38, "magnetic_order": "none"}, "notes_on_the_results": {"notes": ["The free electrons' plasma energy is 3.62 eV (3.1 across c and 4.5 along c). The plasmon is given for light polarised along c, where the crystal conducts best. That polarisation's ε₁ first rises through zero at 0.90 eV, but with an ε₂ of 14 that is too damped to count as a plasmon. The lowest zero that is sharp, or has little loss, is the plasmon at 19.49 eV.", "Up to 8 eV, the mean ε₂ of the transitions between bands has local peaks of 28 at 1.4 eV and 11 at 6.7 eV. For light polarised along c, the ε₂ of the transitions between bands is already over 1 at 0.3 eV, the lowest energy that is looked at, so no onset is given. A clear window, in which it stays under 1 just above the plasmon, is looked for only where the plasmon lies under 5 eV.", "At 633 nm, by axis, ε is 1.4 + 19i across c and −0.25 + 18i along c.", "Between 0.5 and 5 eV, a small sphere of it in water absorbs with its most prominent peak at 4.32 eV, where its cross-section for each volume is 40 μm² per μm³ and ε is 1.6 + 6.9i for the polarisation that absorbs most. The sphere's plasmon needs ε₁ near −3.5 and a small ε₂.", "From 2.50 eV to 3.29 eV, ε₁ is negative for one polarisation and positive for another, and that is the widest of several such stretches. But to count as hyperbolic it has to be larger in size than ε₂ in both, and no such range is 0.05 eV wide. Within that stretch it comes nearest at 2.64 eV, where ε is −1.9 + 15i across c and 1.6 + 9.0i along c.", "The remaining notes are on the crystal's structure and ground state.", "Another structure of this formula, one built by analogy with a form of Ni₅Ge₃, in space group C2/c, lies 10 meV per atom below the crystal."]}, "run_times": {"this_property": ["r²SCAN single point with independent-particle optics (16 atoms, 490 k-points, 213 bands, k·p interpolation between the k-points): 2.9 min on 4 vCPUs (AMD EPYC)."]}}